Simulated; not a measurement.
{"case": "Sb in place of Ge at the interface of TiGe₂(010) on Ge(001)", "method": "The results below are calculated by density functional theory, and not measured. Each follows the name of its functional. The learned potential PET-MAD relaxed 269 starting structures. From its lowest and displacements of the best, r²SCAN in our DFT code (PAW, 500 eV, Gaussian smearing of 0.1 eV) relaxed 32 to 0.02 eV/Å on a shifted 3×3 k-mesh, and gave the listed sites' values on 5×5. The slab has a dipole correction. Its two ends are held, at the distance that PET-MAD's relaxation or else the clean cell gave, unless r²SCAN's stress across it was over 0.3 GPa and so reset that. HSE06, also in our DFT code, ran on the whole cell at r²SCAN's structures. Its value is its difference from r²SCAN on 2×2, added to r²SCAN's. Taking that on 2×2 with another shift instead moves the energies and shifts that are given by up to 0.01 eV. For 5 of HSE06's sites our DFT code warned that a state with a gap or unpaired electrons might lie lower, which wasn't pursued. Band edges are the bulk crystal's in the same functional, placed in the cell by the potential at its atoms. A site has spin only where a moment is given. Nothing has spin–orbit coupling.", "check_against_measurements": "This method failed its check against measurements: r²SCAN missed 14 segregation and partition energies at silicides and germanides by 0.46 eV (root mean square), against 0.28 eV for guessing zero, though nearly all of those rest on one study each and about half weren't at equilibrium. Its shifts at the lowest site missed 22 measured changes in the effective barrier, mostly at unknown densities of dopant, by 0.26 eV, against 0.29 eV for guessing no change, and had the right sign for only 11 of the 15 that were 0.1 eV or more. No measurement tested the segregation energy from the semiconductor's interior, which site is lowest, the barriers themselves, or any value in HSE06 or at the lower density.", "numerical_checks": "In 24 cases at contacts, r²SCAN single points in VASP came within 0.08 eV of our DFT code's for one segregation energy each and any shift, and a finer k-mesh moved those by up to 0.04 eV. A longer search found no lower site for that energy but for a form of Se in Si that only a dense sheet can take. A slab thinner by a fifth moved four dopants' energies at one contact by up to 0.07 eV from the semiconductor's interior and 0.13 eV from the metal's.", "limits": "This is one ordered interface at 0 K, with one dopant atom in each cell. It has no steps, dislocations, vacancies, clusters or second phases, which can dominate a real sample, and nothing tests whether so much of the dopant would dissolve.", "interface": "Calculated figures here are r²SCAN's, unless another method is named. TiGe₂ (C54, space group Fddd, with a = 8.62, b = 5.04 and c = 8.75 Å before straining) is laid with its (010) face on Ge(001), and its [1 0 0] direction along the semiconductor's [3 1 0]. The semiconductor has r²SCAN's own lattice, and the contact is strained to fit it, by +4.1% along that direction and +2.6% across it. That leaves it under a mean tension of 5.4 GPa, which a relaxed film lacks. That stress lowers a dopant's energy inside the contact by about 0.17 eV for each 5 Å³ that it adds, and does the opposite for one that shrinks the crystal. This orientation was picked because it fits a small cell, and needn't be the one in which a real film grows. The Ge ends in a plane of 5 Ge, with 1 bond between those atoms. The next plane has 2 Ge and 1 Ti, and the one over it 3 Ge and 2 Ti. At the interface, 3 Ge and 1 Ti lie off the contact's own sites, and are counted with it. The bonds from the semiconductor to the contact, up to 1.2 times the sum of the covalent radii, are 10 Ge–Ti of 2.63 to 3.35 Å and 5 Ge–Ge of 2.53 to 2.79 Å. The slab has 30 Å of the semiconductor under 16 Å of the contact. The contact's far face is held on the strained crystal's sites, and is covered by 2 hydrogen atoms, since it turned magnetic when bare. The clean slab is calculated without spin, though r²SCAN would give that face moments of up to 0.3 μB an atom. Hydrogen closes every bond of the semiconductor's far face. The learned potential PET-MAD searched over where each crystal ends and how the two lie, with single atoms of Ti and Ge added or removed, and r²SCAN relaxed 10 of its lowest structures. The lowest of those was taken. Short anneals with that potential then found no lower arrangement of the same atoms. The search may have missed a lower structure, and kept only abrupt ones, so any mixing or further reaction of the two crystals is left out. The structure wasn't compared with a measured one.", "definitions": "The segregation energy is that of the cell with Sb on the lowest site found at the interface, less that with it on the lowest found in one side's interior, both in place of Ge. It is negative where the dopant prefers the interface, which reaches from about 3.7 Å under the boundary to 3.3 Å over it. The boundary is the height at which Ge, below, meets TiGe₂. The energies in sites count from that lowest site at the interface. Every cell is neutral and has one dopant, so in an interior too the dopants form a sheet. Its carriers can pass to the other side, 1 to 2 nm away, so that reference isn't a bulk crystal's at a set Fermi level. The shift is the doped cell's barrier for electrons less the clean cell's, from the electrostatic potential at the deep atoms of each side, so that it includes any band bending in the first 1 to 2 nm. The barrier for holes changes by as much the other way. A barrier lies between the Fermi level and a band edge of bulk Ge, and is negative where the Fermi level is in that band. Sb was also tried in place of Ti or as an interstitial, with DFT only where the potential put that near the lowest. Sites that replace different atoms are compared at the chemical potentials that the crystals Ge and TiGe₂ set.", "warnings": ["In r²SCAN the fit leaves TiGe₂ under a mean tension of 5.4 GPa, which can move a misfitting dopant's energy there by tenths of an eV from a relaxed film's.", "There is no value at a lower density, so how far the results are from a lone dopant's is untested.", "Some of these results are doubtful; see the notes after them."], "dopant_density_in_1e14_per_cm2": 1.24, "segregation_energy_eV": {"from the interior of Ge": {"r2SCAN": -1.12, "HSE06": -1.15}, "from the interior of TiGe₂": {"r2SCAN": -0.38, "HSE06": -0.38}}, "electron_barrier_shift_eV": {"r2SCAN": -0.05, "HSE06": -0.07}, "lowest_site_at_the_interface": {"relaxed_in": "r2SCAN", "place": "the first atomic layer of Ge", "sort": "in place of Ge", "height_over_the_boundary_A": -0.5, "neighbours": "3 Ge at 2.64 to 2.68 Å and 1 Ti at 2.80 Å", "replaces_atom": 105}, "partition_energy_eV": {"inside TiGe₂ less inside Ge": {"r2SCAN": -0.74, "HSE06": -0.78}}, "barriers_eV": {"r2SCAN": {"clean": {"for electrons": 0.32, "for holes": 0.03}, "doped": {"for electrons": 0.27, "for holes": 0.08}}, "HSE06": {"clean": {"for electrons": 0.59, "for holes": 0.16}, "doped": {"for electrons": 0.52, "for holes": 0.23}}}, "sites": [{"relaxed_in": "r2SCAN", "place": "the interior of Ge", "sort": "in place of Ge", "height_over_the_boundary_A": -16.1, "neighbours": "4 Ge at 2.64 Å", "replaces_atom": 49, "counts_as_the_interface": false, "energy_eV": {"r2SCAN": 1.12, "HSE06": 1.15}, "raises_the_upper_ends_levels_against_the_lowers_by_eV": {"r2SCAN": 0.66}}, {"relaxed_in": "r2SCAN", "place": "the seventh atomic layer of Ge", "sort": "in place of Ge", "height_over_the_boundary_A": -9.0, "neighbours": "4 Ge at 2.64 Å", "replaces_atom": 74, "counts_as_the_interface": false, "energy_eV": {"r2SCAN": 0.89}, "raises_the_upper_ends_levels_against_the_lowers_by_eV": {"r2SCAN": 0.55}}, {"relaxed_in": "r2SCAN", "place": "the third atomic layer of Ge", "sort": "in place of Ge", "height_over_the_boundary_A": -3.2, "neighbours": "4 Ge at 2.65 to 2.69 Å", "replaces_atom": 103, "counts_as_the_interface": true, "energy_eV": {"r2SCAN": 0.41, "HSE06": 0.4}, "electron_barrier_shift_eV": {"r2SCAN": -0.22, "HSE06": -0.29}}, {"relaxed_in": "r2SCAN", "place": "the first atomic layer of Ge", "sort": "in place of Ge", "height_over_the_boundary_A": -0.7, "neighbours": "3 Ge at 2.63 to 2.71 Å and 2 Ti at 2.91 to 3.01 Å", "replaces_atom": 115, "counts_as_the_interface": true, "energy_eV": {"r2SCAN": 0.07}, "electron_barrier_shift_eV": {"r2SCAN": -0.04}}, {"relaxed_in": "r2SCAN", "place": "the first atomic layer of Ge", "sort": "in place of Ge", "height_over_the_boundary_A": -0.6, "neighbours": "4 Ge at 2.67 to 2.95 Å and 1 Ti at 2.90 Å", "replaces_atom": 110, "counts_as_the_interface": true, "energy_eV": {"r2SCAN": 0.09}, "electron_barrier_shift_eV": {"r2SCAN": -0.03}}, {"relaxed_in": "r2SCAN", "place": "the first atomic layer of Ge", "sort": "in place of Ge", "height_over_the_boundary_A": -0.5, "neighbours": "3 Ge at 2.64 to 2.68 Å and 1 Ti at 2.80 Å", "replaces_atom": 105, "counts_as_the_interface": true, "energy_eV": {"r2SCAN": 0.0, "HSE06": 0.0}, "electron_barrier_shift_eV": {"r2SCAN": -0.05, "HSE06": -0.07}}, {"relaxed_in": "r2SCAN", "place": "the second atomic layer of TiGe₂", "sort": "in place of Ge", "height_over_the_boundary_A": 1.2, "neighbours": "4 Ti at 2.75 to 3.09 Å and 3 Ge at 2.79 to 3.03 Å", "replaces_atom": 123, "counts_as_the_interface": true, "energy_eV": {"r2SCAN": 0.03, "HSE06": 0.02}, "electron_barrier_shift_eV": {"r2SCAN": -0.01, "HSE06": -0.01}}, {"relaxed_in": "r2SCAN", "place": "the interior of TiGe₂", "sort": "in place of Ge", "height_over_the_boundary_A": 7.6, "neighbours": "5 Ti at 2.75 to 3.02 Å and 2 Ge at 2.79 to 2.80 Å", "replaces_atom": 178, "counts_as_the_interface": false, "energy_eV": {"r2SCAN": 0.38, "HSE06": 0.38}}, {"relaxed_in": "r2SCAN", "place": "the interior of TiGe₂", "sort": "in place of Ge", "height_over_the_boundary_A": 8.9, "neighbours": "5 Ti at 2.74 to 3.01 Å and 2 Ge at 2.79 Å", "replaces_atom": 159, "counts_as_the_interface": false, "energy_eV": {"r2SCAN": 0.41}}], "change_in_an_electrons_potential_energy": {"about": "In r²SCAN, with the dopant on that lowest site: the median over the other atoms in slices of 4 Å, against the deep atoms of Ge.", "height_over_the_boundary_A": [-30, -26, -22, -18, -14, -10, -6, -2, 2, 6, 10, 14, 16], "eV": [0.0, 0.0, 0.0, 0.0, 0.0, 0.0, -0.01, 0.0, 0.05, 0.06, 0.05, 0.05, 0.05]}, "structures": {"about": "Cartesian positions in Å, both relaxed in r²SCAN. The doped one has the lowest site at the interface, and began from PET-MAD's relaxed structure. Atoms count from 1.", "cell": [[4.013, 8.0261, 0.0], [-8.0261, 4.013, 0.0], [0.0, 0.0, 62.6344]], "boundary_z": 38.1, "held_atoms": [1, 2, 8, 9, 15, 16, 22, 23, 29, 30, 36, 37, 38, 39, 40, 41, 42, 43, 44, 45, 169, 172, 173, 174, 175, 176, 193, 196, 197, 198, 199, 200, 201, 202], "clean": ["Ge -4.317 3.997 7.883", "Ge -3.966 6.003 9.213", "Ge -1.964 1.995 10.626", "Ge -2.014 4.001 12.040", "Ge 4.006 8.014 13.456", "Ge -0.001 1.995 14.873", "Ge -2.007 10.021 16.292", "Ge -4.317 8.010 7.883", "Ge -3.966 10.017 9.213", "Ge -1.964 6.008 10.626", "Ge -2.014 8.014 12.040", "Ge -0.007 4.001 13.456", "Ge -0.001 6.008 14.874", "Ge -6.020 6.008 16.291", "Ge 3.709 8.010 7.883", "Ge 0.047 1.990 9.213", "Ge -1.964 10.021 10.626", "Ge -6.027 4.001 12.040", "Ge -0.007 8.014 13.456", "Ge -0.001 10.021 14.874", "Ge 2.006 6.008 16.291", "Ge -0.304 3.997 7.883", "Ge 0.047 6.003 9.213", "Ge -5.977 6.008 10.626", "Ge 1.999 4.001 12.040", "Ge -4.020 4.001 13.456", "Ge -4.014 6.008 14.874", "Ge -2.007 1.995 16.292", "Ge -0.304 8.010 7.883", "Ge -3.966 1.990 9.213", "Ge 2.049 6.008 10.626", "Ge 1.999 8.014 12.040", "Ge -4.020 8.014 13.456", "Ge -4.014 10.021 14.874", "Ge -2.007 6.008 16.291", "H -5.823 3.997 7.619", "H -3.665 3.997 6.500", "H -3.666 8.010 6.500", "H -5.823 8.010 7.619", "H 2.203 8.009 7.619", "H -7.678 3.997 6.500", "H 0.348 3.996 6.500", "H -1.811 3.996 7.618", "H -1.810 8.010 7.618", "H 0.349 8.010 6.500", "Ge -6.020 4.001 17.710", "Ge 0.000 8.014 19.128", "Ge 0.000 10.021 20.545", "Ge 2.007 6.007 21.965", "Ge 2.007 8.015 23.382", "Ge -4.010 8.015 24.800", "Ge -4.016 10.021 26.219", "Ge -2.008 6.006 27.638", "Ge -2.018 8.019 29.048", "Ge 0.001 4.002 30.498", "Ge -6.020 8.014 17.710", "Ge -4.013 4.002 19.128", "Ge -4.013 6.008 20.547", "Ge -2.007 1.995 21.964", "Ge -2.006 4.001 23.383", "Ge -4.014 12.027 24.801", "Ge 0.003 1.993 26.221", "Ge -2.008 10.024 27.632", "Ge -6.008 4.004 29.050", "Ge -0.017 8.014 30.459", "Ge 2.006 8.014 17.710", "Ge -4.014 8.014 19.128", "Ge -4.013 10.020 20.546", "Ge -2.005 6.008 21.965", "Ge -2.003 8.015 23.383", "Ge 0.000 4.000 24.803", "Ge 0.001 6.005 26.223", "Ge -6.013 6.011 27.638", "Ge -6.019 8.008 29.071", "Ge -4.001 3.992 30.476", "Ge -2.007 4.001 17.709", "Ge -4.013 12.027 19.128", "Ge 0.000 1.995 20.546", "Ge -2.005 10.020 21.964", "Ge -6.020 4.000 23.383", "Ge 0.003 8.013 24.804", "Ge 0.003 10.022 26.220", "Ge 2.006 6.001 27.644", "Ge 2.003 8.010 29.054", "Ge -4.011 8.012 30.490", "Ge -2.007 8.014 17.710", "Ge 0.000 4.001 19.128", "Ge 0.001 6.008 20.546", "Ge -6.020 6.007 21.965", "Ge -6.019 8.014 23.384", "Ge -4.013 4.001 24.800", "Ge -4.011 6.009 26.216", "Ge -2.003 1.994 27.640", "Ge -1.997 4.001 29.061", "Ge -4.005 12.033 30.455", "Ge -0.012 6.030 31.899", "Ge -6.019 6.008 33.293", "Ge 2.021 4.071 34.597", "Ge -4.032 3.972 36.150", "Ge -4.679 6.112 37.391", "Ge -0.001 10.005 31.891", "Ge 2.011 6.103 33.287", "Ge 2.022 8.025 34.861", "Ge -4.071 8.090 36.052", "Ge -3.947 9.937 37.687", "Ge -3.998 5.991 31.902", "Ge -2.025 1.942 33.332", "Ge -1.991 3.926 34.753", "Ge -7.962 3.998 36.287", "Ge 0.751 2.034 37.564", "Ge -4.007 10.044 31.882", "Ge -2.000 5.974 33.351", "Ge -2.002 8.006 34.742", "Ge 0.090 3.965 36.077", "Ge -0.496 5.888 37.532", "Ge -0.013 1.975 31.902", "Ge -2.004 10.008 33.308", "Ge -6.051 3.995 34.725", "Ge -0.050 8.008 36.244", "Ge -0.344 10.064 37.753", "Ti -0.014 3.881 39.415", "Ti -3.162 2.598 40.757", "Ge -3.361 7.160 39.473", "Ge -5.125 4.193 39.696", "Ge -3.938 11.233 40.814", "Ge -6.399 6.238 40.622", "Ti 1.880 7.693 42.160", "Ti -1.082 6.689 43.173", "Ge -5.523 3.022 42.038", "Ge -2.810 8.366 42.038", "Ge -5.832 7.307 43.230", "Ge -4.474 9.988 43.286", "Ti -0.130 3.659 44.441", "Ge -3.470 6.980 44.469", "Ge -4.815 4.372 44.485", "Ti -2.197 9.710 39.639", "Ti -5.111 8.637 40.775", "Ge 2.001 8.142 39.625", "Ge 1.743 5.841 38.697", "Ge -1.727 5.338 40.879", "Ge -0.437 8.145 40.802", "Ti -4.151 5.683 41.913", "Ti -7.201 4.676 43.215", "Ge 0.620 5.046 41.954", "Ge -0.767 2.286 41.853", "Ge 0.185 9.393 43.241", "Ge -2.478 3.963 43.213", "Ti -2.136 9.692 44.517", "Ge -1.471 0.998 44.505", "Ge 1.209 6.349 44.527", "Ge -1.886 2.265 38.481", "Ti -2.751 4.735 38.621", "Ti -3.149 2.679 45.737", "Ge -3.812 11.367 45.736", "Ge -6.510 6.018 45.738", "Ti 1.873 7.686 46.969", "Ti -1.136 6.676 48.206", "Ge -5.481 3.017 46.973", "Ge -2.818 8.325 46.977", "Ge -5.819 7.342 48.217", "Ge -4.470 10.018 48.205", "Ti -0.133 3.666 49.464", "Ti -3.140 2.665 50.707", "Ge -3.474 6.982 49.465", "Ge -4.813 4.366 49.461", "Ge -3.784 11.350 50.739", "Ge -6.511 6.014 50.738", "Ti 1.876 7.683 51.925", "Ti -1.133 6.675 53.171", "Ge -5.412 3.094 51.994", "Ge -2.873 8.256 52.000", "Ge -5.812 7.353 53.171", "Ge -4.481 10.014 53.172", "Ti -0.128 3.669 54.413", "Ge -3.476 7.004 54.413", "Ge -4.807 4.343 54.413", "Ti -5.145 8.658 45.739", "Ge -1.781 5.321 45.715", "Ge -0.474 8.031 45.747", "Ti -4.140 5.678 46.951", "Ti -7.155 4.675 48.215", "Ge 0.546 5.006 46.987", "Ge -0.812 2.326 46.987", "Ge 0.191 9.363 48.213", "Ge -2.468 4.010 48.212", "Ti -2.142 9.683 49.463", "Ti -5.145 8.686 50.708", "Ge -1.475 0.959 49.459", "Ge 1.210 6.379 49.458", "Ge -1.776 5.330 50.738", "Ge -0.495 8.020 50.738", "Ti -4.143 5.674 51.929", "Ti -7.153 4.669 53.171", "Ge 0.606 5.098 51.992", "Ge -0.866 2.237 51.996", "Ge 0.208 9.360 53.171", "Ge -2.475 3.995 53.172", "Ti -2.135 9.689 54.413", "Ge -1.470 0.984 54.413", "Ge 1.213 6.350 54.413", "H -0.134 3.675 56.134", "H -2.142 9.676 56.134"], "doped": ["Ge -4.317 3.997 7.673", "Ge -3.966 6.003 9.004", "Ge -1.964 1.990 10.418", "Ge -2.015 3.997 11.834", "Ge 4.004 8.010 13.253", "Ge -0.003 1.991 14.672", "Ge -2.010 10.017 16.092", "Ge -4.317 8.010 7.674", "Ge -3.966 10.017 9.004", "Ge -1.964 6.003 10.419", "Ge -2.015 8.010 11.834", "Ge -0.009 3.997 13.253", "Ge -0.003 6.004 14.672", "Ge -6.023 6.004 16.092", "Ge 3.709 8.010 7.673", "Ge 0.047 1.990 9.003", "Ge -1.964 10.017 10.419", "Ge -6.028 3.997 11.834", "Ge -0.008 8.010 13.253", "Ge -0.003 10.017 14.672", "Ge 2.004 6.004 16.092", "Ge -0.304 3.997 7.673", "Ge 0.047 6.003 9.003", "Ge -5.977 6.003 10.418", "Ge 1.998 3.997 11.834", "Ge -4.021 3.997 13.253", "Ge -4.016 6.004 14.672", "Ge -2.009 1.991 16.092", "Ge -0.304 8.010 7.673", "Ge -3.966 1.990 9.003", "Ge 2.049 6.004 10.418", "Ge 1.998 8.010 11.834", "Ge -4.022 8.010 13.253", "Ge -4.016 10.017 14.672", "Ge -2.010 6.004 16.092", "H -5.823 3.997 7.409", "H -3.665 3.997 6.291", "H -3.666 8.010 6.291", "H -5.823 8.010 7.410", "H 2.203 8.009 7.410", "H -7.678 3.997 6.290", "H 0.348 3.996 6.291", "H -1.811 3.996 7.409", "H -1.810 8.010 7.408", "H 0.349 8.010 6.291", "Ge -6.023 3.998 17.512", "Ge -0.004 8.011 18.932", "Ge -0.004 10.018 20.351", "Ge 2.002 6.004 21.773", "Ge 2.001 8.012 23.193", "Ge -4.017 8.013 24.612", "Ge -4.023 10.018 26.035", "Ge -2.014 6.003 27.455", "Ge -2.022 8.017 28.865", "Ge -0.005 3.995 30.317", "Ge -6.023 8.010 17.512", "Ge -4.017 3.998 18.932", "Ge -4.017 6.004 20.353", "Ge -2.011 1.992 21.772", "Ge -2.011 3.998 23.192", "Ge -4.019 12.024 24.614", "Ge -0.004 1.991 26.036", "Ge -2.014 10.023 27.448", "Ge -6.017 4.004 28.867", "Ge -0.026 8.010 30.288", "Ge 2.003 8.010 17.512", "Ge -4.017 8.010 18.932", "Ge -4.017 10.017 20.353", "Ge -2.010 6.005 21.773", "Ge -2.009 8.012 23.194", "Ge -0.006 3.997 24.615", "Ge -0.006 6.002 26.037", "Ge -6.020 6.009 27.452", "Ge -6.025 8.005 28.889", "Ge -4.012 3.991 30.293", "Ge -2.010 3.998 17.512", "Ge -4.017 12.023 18.932", "Ge -0.004 1.991 20.352", "Ge -2.010 10.017 21.772", "Ge -6.025 3.997 23.193", "Ge -0.003 8.010 24.616", "Ge -0.003 10.020 26.034", "Ge 1.998 5.998 27.461", "Ge 1.992 8.006 28.876", "Ge -4.013 8.013 30.306", "Ge -2.010 8.010 17.512", "Ge -0.004 3.998 18.932", "Ge -0.004 6.004 20.353", "Ge -6.025 6.004 21.774", "Ge -6.025 8.011 23.194", "Ge -4.018 3.998 24.612", "Ge -4.017 6.006 26.030", "Ge -2.010 1.990 27.458", "Ge -2.005 3.997 28.880", "Ge -4.014 12.030 30.276", "Ge -0.015 6.019 31.725", "Ge -6.021 6.007 33.098", "Ge 1.991 4.060 34.414", "Ge -4.044 3.945 36.045", "Ge -4.702 6.070 37.326", "Ge -0.019 10.008 31.716", "Ge 2.012 6.099 33.114", "Ge 1.969 8.035 34.674", "Ge -4.077 7.934 35.829", "Sb -3.981 9.968 37.503", "Ge -3.998 5.994 31.715", "Ge -2.048 1.957 33.159", "Ge -2.013 3.924 34.610", "Ge -7.980 4.155 36.027", "Ge 0.709 2.093 37.451", "Ge -4.009 10.042 31.707", "Ge -2.006 5.956 33.176", "Ge -1.979 7.985 34.568", "Ge 0.079 3.983 35.919", "Ge -0.512 5.857 37.413", "Ge -0.030 1.971 31.727", "Ge -2.016 10.008 33.149", "Ge -6.020 4.014 34.550", "Ge -0.066 7.984 36.126", "Ge -0.341 10.030 37.636", "Ti -0.039 3.847 39.434", "Ti -3.137 2.606 40.755", "Ge -3.402 7.184 39.446", "Ge -5.112 4.177 39.658", "Ge -3.949 11.199 40.783", "Ge -6.389 6.217 40.594", "Ti 1.895 7.708 42.160", "Ti -1.083 6.693 43.168", "Ge -5.526 3.020 42.007", "Ge -2.810 8.356 42.012", "Ge -5.832 7.296 43.218", "Ge -4.469 9.987 43.274", "Ti -0.128 3.656 44.436", "Ge -3.466 6.982 44.459", "Ge -4.817 4.371 44.476", "Ti -2.162 9.706 39.610", "Ti -5.137 8.629 40.783", "Ge 2.009 8.163 39.610", "Ge 1.652 5.861 38.717", "Ge -1.725 5.361 40.862", "Ge -0.418 8.155 40.796", "Ti -4.149 5.685 41.888", "Ti -7.204 4.654 43.205", "Ge 0.604 5.035 41.954", "Ge -0.753 2.283 41.838", "Ge 0.186 9.401 43.230", "Ge -2.477 3.959 43.200", "Ti -2.135 9.692 44.510", "Ge -1.471 0.999 44.500", "Ge 1.213 6.348 44.516", "Ge -1.922 2.288 38.428", "Ti -2.754 4.781 38.607", "Ti -3.148 2.682 45.728", "Ge -3.814 11.365 45.731", "Ge -6.510 6.015 45.734", "Ti 1.873 7.687 46.966", "Ti -1.136 6.676 48.200", "Ge -5.481 3.016 46.967", "Ge -2.816 8.325 46.968", "Ge -5.819 7.340 48.212", "Ge -4.471 10.016 48.201", "Ti -0.134 3.665 49.460", "Ti -3.140 2.666 50.705", "Ge -3.474 6.984 49.461", "Ge -4.815 4.365 49.457", "Ge -3.785 11.348 50.736", "Ge -6.511 6.016 50.733", "Ti 1.875 7.681 51.923", "Ti -1.133 6.675 53.171", "Ge -5.413 3.093 51.992", "Ge -2.873 8.255 51.998", "Ge -5.812 7.353 53.171", "Ge -4.481 10.014 53.172", "Ti -0.128 3.669 54.413", "Ge -3.476 7.004 54.413", "Ge -4.807 4.343 54.413", "Ti -5.145 8.654 45.730", "Ge -1.782 5.319 45.706", "Ge -0.470 8.032 45.737", "Ti -4.139 5.677 46.943", "Ti -7.156 4.674 48.210", "Ge 0.546 5.007 46.981", "Ge -0.814 2.327 46.985", "Ge 0.191 9.362 48.208", "Ge -2.470 4.012 48.208", "Ti -2.142 9.682 49.457", "Ti -5.145 8.687 50.705", "Ge -1.475 0.959 49.456", "Ge 1.210 6.377 49.454", "Ge -1.776 5.330 50.735", "Ge -0.495 8.022 50.735", "Ti -4.144 5.674 51.928", "Ti -7.153 4.669 53.171", "Ge 0.605 5.097 51.990", "Ge -0.865 2.237 51.993", "Ge 0.208 9.360 53.171", "Ge -2.475 3.995 53.172", "Ti -2.135 9.689 54.413", "Ge -1.470 0.984 54.413", "Ge 1.213 6.350 54.413", "H -0.134 3.675 56.134", "H -2.142 9.676 56.134"]}, "notes_on_the_results": {"warnings": ["In r²SCAN the Fermi level of the clean cell lies at or past a band edge of Ge. Carriers then limit the shift, which depends on the method's gap and the slab's thickness.", "In r²SCAN a site about halfway to the interior of Ge differs from the like site there by −0.22 eV, so that reference depends on its depth or its neighbours."]}, "run_times": ["r²SCAN relaxation in our DFT code, 38 runs (202 to 203 atoms): 474 to 1,417 s each on 32 vCPUs (AMD EPYC, Intel Xeon).", "search of the dopant's sites with the learned potential PET-MAD (202 atoms): 969 s on 16 vCPUs (AMD EPYC).", "r²SCAN single point in our DFT code, 14 runs (2 to 202 atoms): 5 to 389 s each on 16 vCPUs (AMD EPYC).", "r²SCAN single point in our DFT code, 12 runs (202 atoms): 338 to 1,129 s each on 32 vCPUs (AMD EPYC).", "run in our DFT code that needed a larger machine (202 atoms): 1,403 s on 32 vCPUs (AMD EPYC).", "r²SCAN single point in our DFT code (202 atoms): 1,057 s on 60 vCPUs (Intel Xeon).", "HSE06 single point in our DFT code, 12 runs (202 atoms): 506 to 1,078 s each on 60 vCPUs (AMD EPYC, Intel Xeon).", "run in our DFT code that needed a larger machine, 2 runs (202 atoms): 932 to 938 s each on 60 vCPUs (Intel Xeon).", "r²SCAN band edges of a bulk crystal in our DFT code, 2 runs (2 atoms): 6 to 7 s each on 16 vCPUs (AMD EPYC).", "HSE06 band edges of a bulk crystal in our DFT code (2 atoms): 9 s on 16 vCPUs (AMD EPYC)."]}